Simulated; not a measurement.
{"formula": "Ba2GeSi3O10", "space_group": "P2_1", "property": "band gap", "method": {"name": "HSE06, without phonons or spin–orbit coupling, but for the values that name the coupling", "program": "dft"}, "notes": ["Coordinates of k are in the reciprocal axes of the conventional cell."], "values": {"band_gap_eV": 6.1, "gap_type": "indirect", "valence_top_at": "zone-boundary point k = (0, 0, 0.5)", "conduction_bottom_at": "Γ", "least_direct_gap_eV": 6.2, "least_direct_gap_at": "Γ", "band_gap_with_spin_orbit_eV": 6.1}, "structure": {"cell": {"a": 4.652, "b": 13.674, "c": 7.772, "beta": 90.14}, "sites": [["Ba", "2a", 0.0354, 0, 0.0022], ["Ba", "2a", 0.4606, 0.9133, 0.4984], ["Ge", "2a", 0.3893, 0.6405, 0.2963], ["Si", "2a", 0.1136, 0.277, 0.8048], ["Si", "2a", 0.1163, 0.2742, 0.204], ["Si", "2a", 0.3828, 0.641, 0.7064], ["O", "2a", 0.0064, 0.8693, 0.7071], ["O", "2a", 0.0238, 0.8714, 0.2782], ["O", "2a", 0.0751, 0.6759, 0.1862], ["O", "2a", 0.0935, 0.6781, 0.8073], ["O", "2a", 0.2105, 0.2987, 0.0046], ["O", "2a", 0.2808, 0.6159, 0.5088], ["O", "2a", 0.407, 0.237, 0.3045], ["O", "2a", 0.4041, 0.248, 0.6961], ["O", "2a", 0.4826, 0.0355, 0.7904], ["O", "2a", 0.493, 0.0454, 0.2066]], "relaxed_in": "r²SCAN", "starting_structure": "a calculated one from the Materials Project"}, "ground_state": {"method": "r²SCAN", "program": "dft", "energy_above_hull_meV_per_atom": 17, "band_gap_eV": 4.96, "magnetic_order": "none"}, "notes_on_the_results": {"notes": ["Spin–orbit coupling doesn't change the gap in r²SCAN on this structure, and so is taken not to change HSE06's."], "on_the_method": {"known_error": "In our tests on 19 crystals other than halides to which it gave over 6 eV, HSE06 missed the measured gap, mostly an edge of absorption, by 0.65 eV on average, and was usually too narrow."}}, "run_times": {"this_property": ["HSE06 single point with band energies (32 atoms, 12 k-points, bands at 6 k-points): 41 s on 16 vCPUs (AMD EPYC).", "r²SCAN+SOC single point with band energies (32 atoms, 20 k-points, with a search for the band edges over many further k-points): 3.6 min on 16 vCPUs (AMD EPYC).", "Together these used 69 vCPU-minutes.", "Of these, the runs added for a study of the band edges with spin–orbit coupling (methods run: r²SCAN+SOC) used 58 vCPU-minutes.", "A calculation may also rest on runs that weren't added for it."]}}